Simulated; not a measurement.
{"formula": "K4OI2", "space_group": "I4/mmm", "property": "band gap", "method": {"name": "HSE06, without phonons or spin–orbit coupling, but for the values that name the coupling", "program": "dft", "known_error": "In our tests on 150 semiconductors to which it gave 1 to 4 eV, HSE06 missed the measured gap by 0.3 eV on average, and was up to about 1 eV too narrow in ionic ones."}, "notes": ["The change that spin–orbit coupling makes to the gap is from HSE06 made self-consistent with it."], "values": {"band_gap_eV": 2.53, "gap_type": "direct", "valence_top_at": "Γ", "conduction_bottom_at": "Γ", "least_direct_gap_eV": 2.53, "band_gap_with_spin_orbit_eV": 2.52, "least_direct_gap_with_spin_orbit_eV": 2.52}, "structure": {"cell": {"a": 5.215, "c": 17.321}, "sites": [["K", "4c", 0, 0.5, 0], ["K", "4e", 0, 0, 0.1478], ["O", "2a", 0, 0, 0], ["I", "4e", 0, 0, 0.3527]], "relaxed_in": "r²SCAN+rVV10", "starting_structure": "a calculated one from the Materials Project"}, "ground_state": {"method": "r²SCAN+rVV10", "program": "dft", "energy_above_hull_meV_per_atom": 0, "band_gap_eV": 1.74, "band_gap_with_spin_orbit_eV": 1.73, "magnetic_order": "none"}, "run_times": {"this_property": ["HSE06 single point with band energies (7 atoms, 75 k-points, bands at 2 k-points): 12 s on 16 vCPUs (Intel Xeon).", "HSE06 single point (7 atoms, 25 k-points): 10 s on 16 vCPUs (Intel Xeon).", "HSE06+SOC single point (7 atoms, 25 k-points): 24 s on 16 vCPUs (AMD EPYC).", "Together these used 12 vCPU-minutes."]}}